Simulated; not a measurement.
{"material": "β-Al₁.₂₅In₀.₂₅Ga₀.₅O₃/β-Al₀.₅In₀.₂₅Ga₁.₂₅O₃ on β-Al₁.₂₅In₀.₂₅Ga₀.₅O₃(010)", "family": "junctions of β-Ga₂O₃'s alloys", "design": {"substrate": "beta-Al1.25In0.25Ga0.5O3", "face": "010", "first": "beta-Al1.25In0.25Ga0.5O3", "second": "beta-Al0.5In0.25Ga1.25O3"}, "junction": "β-Al₁.₂₅In₀.₂₅Ga₀.₅O₃/β-Al₀.₅In₀.₂₅Ga₁.₂₅O₃ on β-Al₁.₂₅In₀.₂₅Ga₀.₅O₃(010)", "structure": "β-gallia", "substrate": "β-Al₁.₂₅In₀.₂₅Ga₀.₅O₃", "face": "(010)", "method": {"program": "dft", "version": "0.2.0 for most permittivities and relaxations of superlattices", "settings": "PAW at 520 eV. Each layer is relaxed in r²SCAN as a strained bulk crystal. Its band edges are those of a dielectric-dependent hybrid, which is PBE0 with its share of exact exchange set once to the inverse of the layer's electronic permittivity in r²SCAN. r²SCAN adds the shifts from a finer k-mesh and from spin–orbit coupling. The potentials at the atoms of an r²SCAN superlattice line up the two layers, whose middles are held while the interfaces relax, and the barriers are the mean of its two interfaces'."}, "check_against_measurements": {"summary": "The barrier for electrons was compared with 10 measured junctions of β-(Al,Ga)₂O₃ on β-Ga₂O₃ (Bhuiyan et al., 2020, 2021 and 2023; Wakabayashi et al., 2018), each a valence offset from photoemission plus measured gaps, with up to 52% Al, which was rounded to eighths. Its mean error was 0.07 eV in a value and 0.12 eV in a change between two junctions, but nine of the ten come from one laboratory and are uncertain by 0.15 to 0.2 eV, and four are on (100), which isn't offered here since its calculated value depends by up to 0.2 eV on where the alloy's cell is cut. The barrier for holes, on which the type of alignment rests, failed its check, and the face's effect, alloys with In or more Al, other substrates and the gaps are unchecked.", "properties": {"barrier for electrons": {"bar": "met", "least_change_taken_as_resolved": "0.2 eV"}}, "failed": {"barrier for holes": "an error in a change of 0.133 eV, against a bar of 0.06 and 0.125 for predicting no change"}}, "warnings": "An alloy is one small ordered cell, the interfaces are undoped, and the atoms don't vibrate. Whether a layer could be grown, or would relax its strain, separate or take another structure, is untested.", "definitions": "The barrier for electrons is the second layer's conduction edge less the first's, and that for holes is the first's valence edge less the second's. Of the four methods, the last is the result, and the only one that the check against measurements speaks of. The substrate only sets the lattice in the plane. Strain is positive under tension, against a lattice that in an alloy is interpolated linearly between calculated ones.", "barriers_from_the_first_layer_into_the_second_eV": {"r²SCAN": {"electrons": -0.494, "holes": -0.073}, "HSE06": {"electrons": -0.455, "holes": -0.105}, "dielectric-dependent hybrid": {"electrons": -0.539, "holes": -0.273}, "that hybrid with spin–orbit coupling": {"electrons": -0.539, "holes": -0.272}}, "calculated_alignment": "straddling (type I)", "layers": [{"material": "β-Al₁.₂₅In₀.₂₅Ga₀.₅O₃", "is_an_ordered_model_of_an_alloy": true, "strains_along_the_cell_vectors_in_the_plane_percent": [0.0, 0.0], "principal_strains_in_the_plane_percent": [-0.0, 0.0], "strain_along_the_growth_percent": -0.13, "mean_bonds_A": {"In–O": 2.125, "Al–O": 1.948, "Al–O in tetrahedra": 1.781, "Ga–O in tetrahedra": 1.836}, "electronic_permittivity_r2scan": 3.3, "share_of_exact_exchange": 0.303, "orbitals_of_the_edges_r2scan": {"valence": {"O 2p": 0.978, "Al 3p": 0.013}, "conduction": {"O 2s": 0.278, "O 2p": 0.116, "In 5s": 0.177, "In 5p": 0.007, "Al 3s": 0.151, "Al 3p": 0.015, "Ga 4s": 0.252}}, "gap_eV": {"r²SCAN": 3.652, "HSE06": 4.751, "dielectric-dependent hybrid": 6.031, "that hybrid with spin–orbit coupling": 6.031}, "structure_before_relaxing_A": {"symbols": ["O", "O", "O", "O", "O", "O", "O", "O", "O", "O", "O", "O", "In", "Al", "Al", "Al", "Al", "Al", "Ga", "Ga"], "cell": [[5.743, 0.0, 0.0], [-2.832424, 11.822437, 0.0], [0.0, 0.0, 3.005]], "positions": [[0.16438, 1.950702, 0.0], [2.7433, 2.045282, 0.0], [0.071068, 5.863929, 0.0], [2.839507, 5.958508, 0.0], [0.167276, 9.777156, 0.0], [2.746196, 9.871735, 0.0], [4.255719, 0.04729, 1.5025], [1.583488, 3.865937, 1.5025], [4.162408, 3.960516, 1.5025], [-1.251832, 7.861921, 1.5025], [1.327087, 7.9565, 1.5025], [-1.345144, 11.775147, 1.5025], [2.976674, 4.019629, 0.0], [-0.066098, 7.802809, 0.0], [1.350114, 1.89159, 1.5025], [1.560461, 9.930847, 1.5025], [4.310767, 1.064019, 0.0], [-1.400191, 10.758418, 0.0], [0.016021, 4.847199, 1.5025], [2.894555, 6.975238, 1.5025]]}, "structure_after_relaxing_A": {"symbols": ["O", "O", "O", "O", "O", "O", "O", "O", "O", "O", "O", "O", "In", "Al", "Al", "Al", "Al", "Al", "Ga", "Ga"], "cell": [[5.743, 0.0, 0.0], [-2.832424, 11.822437, 0.0], [0.0, 0.0, 3.001196]], "positions": [[0.130409, 1.702246, 0.0], [2.687288, 1.820152, 0.0], [0.13884, 6.031019, 0.0], [2.88595, 6.128973, 0.0], [0.145199, 9.82562, 0.0], [2.712962, 9.940873, 0.0], [4.229089, 0.012692, 1.500598], [1.436235, 3.706821, 1.500598], [4.357762, 3.91018, 1.500598], [-1.152271, 7.953292, 1.500598], [1.322707, 8.097132, 1.500598], [-1.391323, 11.657063, 1.500598], [2.949763, 3.999248, 0.0], [-0.001944, 7.915882, 0.0], [1.277611, 1.702987, 1.500598], [1.529037, 9.999212, 1.500598], [4.270187, 0.948864, 0.0], [-1.432675, 10.725604, 0.0], [0.06874, 4.96871, 1.500598], [2.94219, 7.177803, 1.500598]]}}, {"material": "β-Al₀.₅In₀.₂₅Ga₁.₂₅O₃", "is_an_ordered_model_of_an_alloy": true, "strains_along_the_cell_vectors_in_the_plane_percent": [-1.22, -1.36], "principal_strains_in_the_plane_percent": [-1.41, -1.2], "strain_along_the_growth_percent": 0.55, "mean_bonds_A": {"In–O": 2.122, "Ga–O": 1.987, "Al–O": 1.947, "Ga–O in tetrahedra": 1.837}, "electronic_permittivity_r2scan": 3.58, "share_of_exact_exchange": 0.28, "orbitals_of_the_edges_r2scan": {"valence": {"O 2p": 0.983, "Ga 3d": 0.01}, "conduction": {"O 2s": 0.298, "O 2p": 0.067, "In 5s": 0.13, "Ga 4s": 0.417, "Ga 4p": 0.005, "Al 3s": 0.075}}, "gap_eV": {"r²SCAN": 3.085, "HSE06": 4.191, "dielectric-dependent hybrid": 5.219, "that hybrid with spin–orbit coupling": 5.22}, "structure_before_relaxing_A": {"symbols": ["O", "O", "O", "O", "O", "O", "O", "O", "O", "O", "O", "O", "In", "Ga", "Al", "Al", "Ga", "Ga", "Ga", "Ga"], "cell": [[5.743, 0.0, 0.0], [-2.832424, 11.822437, 0.0], [0.0, 0.0, 3.078193]], "positions": [[0.16438, 1.950702, 0.0], [2.7433, 2.045282, 0.0], [0.071068, 5.863929, 0.0], [2.839507, 5.958508, 0.0], [0.167276, 9.777156, 0.0], [2.746196, 9.871735, 0.0], [4.255719, 0.04729, 1.539096], [1.583488, 3.865937, 1.539096], [4.162408, 3.960516, 1.539096], [-1.251832, 7.861921, 1.539096], [1.327087, 7.9565, 1.539096], [-1.345144, 11.775147, 1.539096], [2.976674, 4.019629, 0.0], [-0.066098, 7.802809, 0.0], [1.350114, 1.89159, 1.539096], [1.560461, 9.930847, 1.539096], [4.310767, 1.064019, 0.0], [-1.400191, 10.758418, 0.0], [0.016021, 4.847199, 1.539096], [2.894555, 6.975238, 1.539096]]}, "structure_after_relaxing_A": {"symbols": ["O", "O", "O", "O", "O", "O", "O", "O", "O", "O", "O", "O", "In", "Ga", "Al", "Al", "Ga", "Ga", "Ga", "Ga"], "cell": [[5.743, 0.0, 0.0], [-2.832424, 11.822437, 0.0], [0.0, 0.0, 3.070722]], "positions": [[0.165631, 1.800926, 0.0], [2.648298, 1.866775, 0.0], [0.129204, 5.936896, 0.0], [2.885141, 6.126594, 0.0], [0.201286, 9.836667, 0.0], [2.694097, 9.887244, 0.0], [4.252233, -0.039581, 1.535361], [1.463009, 3.724441, 1.535361], [4.330105, 3.895105, 1.535361], [-1.201276, 7.952897, 1.535361], [1.343923, 8.077647, 1.535361], [-1.398706, 11.755806, 1.535361], [2.956464, 4.010563, 0.0], [-0.022494, 7.877839, 0.0], [1.279577, 1.77035, 1.535361], [1.547279, 9.967677, 1.535361], [4.27783, 0.970895, 0.0], [-1.428936, 10.750117, 0.0], [0.058128, 4.921609, 1.535361], [2.924965, 7.133905, 1.535361]]}}], "superlattice": {"thicknesses_A": {"β-Al₀.₅In₀.₂₅Ga₁.₂₅O₃": 10.7, "β-Al₁.₂₅In₀.₂₅Ga₀.₅O₃": 10.5}, "atoms_held": [2, 5, 9, 12, 16, 19, 22, 25, 29, 32, 36, 39, 44, 47, 50, 53, 58, 61, 64, 67, 71, 74, 78, 81, 85, 88, 93, 96, 100, 103, 107, 110, 113, 116, 121, 124, 127, 130, 135, 138], "structure_before_relaxing_A": {"symbols": ["O", "O", "O", "O", "O", "O", "O", "O", "O", "O", "O", "O", "O", "O", "O", "O", "O", "O", "O", "O", "O", "O", "O", "O", "O", "O", "O", "O", "O", "O", "O", "O", "O", "O", "O", "O", "O", "O", "O", "O", "O", "O", "In", "In", "In", "In", "Ga", "Ga", "Ga", "Al", "Al", "Al", "Al", "Al", "Al", "Al", "Ga", "Ga", "Ga", "Ga", "Ga", "Ga", "Ga", "Ga", "Ga", "Ga", "Ga", "Ga", "Ga", "Ga", "O", "O", "O", "O", "O", "O", "O", "O", "O", "O", "O", "O", "O", "O", "O", "O", "O", "O", "O", "O", "O", "O", "O", "O", "O", "O", "O", "O", "O", "O", "O", "O", "O", "O", "O", "O", "O", "O", "O", "O", "O", "O", "In", "In", "In", "Al", "Al", "Al", "Al", "Al", "Al", "Al", "Al", "Al", "Al", "Al", "Al", "Al", "Al", "Al", "Al", "Al", "Al", "Ga", "Ga", "Ga", "Ga", "Ga", "Ga", "Ga"], "cell": [[5.743, 0.0, 0.0], [-2.832424, 11.822437, 0.0], [0.0, 0.0, 21.251713]], "positions": [[0.165631, 1.800926, 0.0], [0.165631, 1.800926, 3.070722], [0.165631, 1.800926, 6.141444], [0.165631, 1.800926, 9.212166], [2.648298, 1.866775, 3.070722], [2.648298, 1.866775, 6.141444], [2.648298, 1.866775, 9.212166], [0.129204, 5.936896, 0.0], [0.129204, 5.936896, 3.070722], [0.129204, 5.936896, 6.141444], [0.129204, 5.936896, 9.212166], [2.885141, 6.126594, 3.070722], [2.885141, 6.126594, 6.141444], [2.885141, 6.126594, 9.212166], [0.201286, 9.836667, 0.0], [0.201286, 9.836667, 3.070722], [0.201286, 9.836667, 6.141444], [0.201286, 9.836667, 9.212166], [2.694097, 9.887244, 3.070722], [2.694097, 9.887244, 6.141444], [2.694097, 9.887244, 9.212166], [1.419809, 11.782856, 1.535361], [1.419809, 11.782856, 4.606083], [1.419809, 11.782856, 7.676805], [1.463009, 3.724441, 1.535361], [1.463009, 3.724441, 4.606083], [1.463009, 3.724441, 7.676805], [1.463009, 3.724441, 10.747527], [4.330105, 3.895105, 1.535361], [4.330105, 3.895105, 4.606083], [4.330105, 3.895105, 7.676805], [-1.201276, 7.952897, 1.535361], [-1.201276, 7.952897, 4.606083], [-1.201276, 7.952897, 7.676805], [-1.201276, 7.952897, 10.747527], [1.343923, 8.077647, 1.535361], [1.343923, 8.077647, 4.606083], [1.343923, 8.077647, 7.676805], [-1.398706, 11.755806, 1.535361], [-1.398706, 11.755806, 4.606083], [-1.398706, 11.755806, 7.676805], [-1.398706, 11.755806, 10.747527], [2.956464, 4.010563, 0.0], [2.956464, 4.010563, 3.070722], [2.956464, 4.010563, 6.141444], [2.956464, 4.010563, 9.212166], [-0.022494, 7.877839, 3.070722], [-0.022494, 7.877839, 6.141444], [-0.022494, 7.877839, 9.212166], [1.279577, 1.77035, 1.535361], [1.279577, 1.77035, 4.606083], [1.279577, 1.77035, 7.676805], [1.547279, 9.967677, 1.535361], [1.547279, 9.967677, 4.606083], [1.547279, 9.967677, 7.676805], [1.547279, 9.967677, 10.747527], [4.27783, 0.970895, 0.0], [4.27783, 0.970895, 3.070722], [4.27783, 0.970895, 6.141444], [4.27783, 0.970895, 9.212166], [-1.428936, 10.750117, 3.070722], [-1.428936, 10.750117, 6.141444], [-1.428936, 10.750117, 9.212166], [0.058128, 4.921609, 1.535361], [0.058128, 4.921609, 4.606083], [0.058128, 4.921609, 7.676805], [2.924965, 7.133905, 1.535361], [2.924965, 7.133905, 4.606083], [2.924965, 7.133905, 7.676805], [2.924965, 7.133905, 10.747527], [0.130409, 1.702246, 12.248125], [0.130409, 1.702246, 15.249321], [0.130409, 1.702246, 18.250517], [2.687288, 1.820152, 12.248125], [2.687288, 1.820152, 15.249321], [2.687288, 1.820152, 18.250517], [2.687288, 1.820152, 0.0], [0.13884, 6.031019, 12.248125], [0.13884, 6.031019, 15.249321], [0.13884, 6.031019, 18.250517], [2.88595, 6.128973, 12.248125], [2.88595, 6.128973, 15.249321], [2.88595, 6.128973, 18.250517], [2.88595, 6.128973, 0.0], [0.145199, 9.82562, 12.248125], [0.145199, 9.82562, 15.249321], [0.145199, 9.82562, 18.250517], [2.712962, 9.940873, 12.248125], [2.712962, 9.940873, 15.249321], [2.712962, 9.940873, 18.250517], [2.712962, 9.940873, 0.0], [4.229089, 0.012692, 10.747527], [4.229089, 0.012692, 13.748723], [4.229089, 0.012692, 16.749919], [4.229089, 0.012692, 19.751115], [1.436235, 3.706821, 13.748723], [1.436235, 3.706821, 16.749919], [1.436235, 3.706821, 19.751115], [4.357762, 3.91018, 10.747527], [4.357762, 3.91018, 13.748723], [4.357762, 3.91018, 16.749919], [4.357762, 3.91018, 19.751115], [-1.152271, 7.953292, 13.748723], [-1.152271, 7.953292, 16.749919], [-1.152271, 7.953292, 19.751115], [1.322707, 8.097132, 10.747527], [1.322707, 8.097132, 13.748723], [1.322707, 8.097132, 16.749919], [1.322707, 8.097132, 19.751115], [-1.391323, 11.657063, 13.748723], [-1.391323, 11.657063, 16.749919], [-1.391323, 11.657063, 19.751115], [2.949763, 3.999248, 12.248125], [2.949763, 3.999248, 15.249321], [2.949763, 3.999248, 18.250517], [-0.001944, 7.915882, 12.248125], [-0.001944, 7.915882, 15.249321], [-0.001944, 7.915882, 18.250517], [-0.001944, 7.915882, 0.0], [1.277611, 1.702987, 10.747527], [1.277611, 1.702987, 13.748723], [1.277611, 1.702987, 16.749919], [1.277611, 1.702987, 19.751115], [1.529037, 9.999212, 13.748723], [1.529037, 9.999212, 16.749919], [1.529037, 9.999212, 19.751115], [4.270187, 0.948864, 12.248125], [4.270187, 0.948864, 15.249321], [4.270187, 0.948864, 18.250517], [-1.432675, 10.725604, 12.248125], [-1.432675, 10.725604, 15.249321], [-1.432675, 10.725604, 18.250517], [-1.432675, 10.725604, 0.0], [0.06874, 4.96871, 10.747527], [0.06874, 4.96871, 13.748723], [0.06874, 4.96871, 16.749919], [0.06874, 4.96871, 19.751115], [2.94219, 7.177803, 13.748723], [2.94219, 7.177803, 16.749919], [2.94219, 7.177803, 19.751115]]}, "structure_after_relaxing_A": {"symbols": ["O", "O", "O", "O", "O", "O", "O", "O", "O", "O", "O", "O", "O", "O", "O", "O", "O", "O", "O", "O", "O", "O", "O", "O", "O", "O", "O", "O", "O", "O", "O", "O", "O", "O", "O", "O", "O", "O", "O", "O", "O", "O", "In", "In", "In", "In", "Ga", "Ga", "Ga", "Al", "Al", "Al", "Al", "Al", "Al", "Al", "Ga", "Ga", "Ga", "Ga", "Ga", "Ga", "Ga", "Ga", "Ga", "Ga", "Ga", "Ga", "Ga", "Ga", "O", "O", "O", "O", "O", "O", "O", "O", "O", "O", "O", "O", "O", "O", "O", "O", "O", "O", "O", "O", "O", "O", "O", "O", "O", "O", "O", "O", "O", "O", "O", "O", "O", "O", "O", "O", "O", "O", "O", "O", "O", "O", "In", "In", "In", "Al", "Al", "Al", "Al", "Al", "Al", "Al", "Al", "Al", "Al", "Al", "Al", "Al", "Al", "Al", "Al", "Al", "Al", "Ga", "Ga", "Ga", "Ga", "Ga", "Ga", "Ga"], "cell": [[5.743, 0.0, 0.0], [-2.832424, 11.822437, 0.0], [0.0, 0.0, 21.251713]], "positions": [[0.166629, 1.777768, 0.018287], [0.17223, 1.780737, 3.068177], [0.165631, 1.800926, 6.141444], [0.168335, 1.771017, 9.21136], [2.645652, 1.865153, 3.064012], [2.648298, 1.866775, 6.141444], [2.642055, 1.858738, 9.21124], [0.133426, 6.020256, 0.029598], [0.135013, 5.950656, 3.079392], [0.129204, 5.936896, 6.141444], [0.137703, 5.951289, 9.199434], [2.891633, 6.143973, 3.06268], [2.885141, 6.126594, 6.141444], [2.890977, 6.139979, 9.208938], [0.141443, 9.82418, 0.014356], [0.199564, 9.833932, 3.07154], [0.201286, 9.836667, 6.141444], [0.201896, 9.840661, 9.214338], [2.694792, 9.882447, 3.066896], [2.694097, 9.887244, 6.141444], [2.686888, 9.892035, 9.215516], [1.404606, 11.781295, 1.543806], [1.419809, 11.782856, 4.606083], [1.41678, 11.782353, 7.677976], [1.452556, 3.732637, 1.546443], [1.463009, 3.724441, 4.606083], [1.457514, 3.722196, 7.674989], [1.448581, 3.715853, 10.73622], [4.339607, 3.911005, 1.547575], [4.330105, 3.895105, 4.606083], [4.327709, 3.894235, 7.677178], [-1.172145, 7.950639, 1.483073], [-1.201276, 7.952897, 4.606083], [-1.20255, 7.962396, 7.680523], [-1.176702, 7.952273, 10.789191], [1.334545, 8.088879, 1.477701], [1.343923, 8.077647, 4.606083], [1.34197, 8.081576, 7.680129], [-1.39795, 11.713453, 1.484789], [-1.398706, 11.755806, 4.606083], [-1.397349, 11.750424, 7.679233], [-1.394965, 11.706824, 10.786804], [2.949564, 4.017021, 0.024301], [2.952766, 4.021328, 3.070501], [2.956464, 4.010563, 6.141444], [2.945542, 4.015364, 9.205781], [-0.032424, 7.884218, 3.057475], [-0.022494, 7.877839, 6.141444], [-0.028441, 7.885256, 9.224278], [1.285819, 1.749033, 1.537715], [1.279577, 1.77035, 4.606083], [1.278881, 1.764845, 7.677516], [1.543868, 9.970552, 1.530508], [1.547279, 9.967677, 4.606083], [1.544082, 9.967447, 7.674266], [1.53796, 9.983557, 10.746361], [4.274282, 0.965985, 0.009623], [4.275518, 0.972038, 3.07343], [4.27783, 0.970895, 6.141444], [4.270954, 0.962067, 9.219645], [-1.430575, 10.757585, 3.058448], [-1.428936, 10.750117, 6.141444], [-1.432934, 10.750618, 9.218824], [0.060408, 4.95383, 1.531366], [0.058128, 4.921609, 4.606083], [0.054125, 4.923711, 7.675705], [2.935102, 7.161523, 1.533706], [2.924965, 7.133905, 4.606083], [2.924057, 7.141166, 7.671636], [2.93236, 7.157655, 10.736924], [0.125955, 1.73105, 12.246838], [0.130409, 1.702246, 15.249321], [0.132119, 1.712625, 18.253534], [2.693, 1.830394, 12.246598], [2.687288, 1.820152, 15.249321], [2.68967, 1.828238, 18.257291], [2.643273, 1.862621, 0.018435], [0.132484, 6.018001, 12.235871], [0.13884, 6.031019, 15.249321], [0.137172, 6.02889, 18.254931], [2.880911, 6.117178, 12.244719], [2.88595, 6.128973, 15.249321], [2.88605, 6.135391, 18.256274], [2.882549, 6.130814, 0.019644], [0.143504, 9.822254, 12.250692], [0.145199, 9.82562, 15.249321], [0.141639, 9.819013, 18.253682], [2.72046, 9.936147, 12.251025], [2.712962, 9.940873, 15.249321], [2.718955, 9.930453, 18.251749], [2.718313, 9.945249, 0.01488], [4.239518, -0.01443, 10.782409], [4.232155, 0.014359, 13.749399], [4.229089, 0.012692, 16.749919], [4.22858, -0.014999, 19.706297], [1.441225, 3.708744, 13.746262], [1.436235, 3.706821, 16.749919], [1.44389, 3.726436, 19.754083], [4.343461, 3.904389, 10.716632], [4.359658, 3.912781, 13.748188], [4.357762, 3.91018, 16.749919], [4.353328, 3.919922, 19.768494], [-1.150804, 7.944184, 13.752971], [-1.152271, 7.953292, 16.749919], [-1.146641, 7.940655, 19.7573], [1.333523, 8.08857, 10.792753], [1.323578, 8.09301, 13.752078], [1.322707, 8.097132, 16.749919], [1.324567, 8.092258, 19.759942], [-1.392177, 11.663133, 13.751205], [-1.391323, 11.657063, 16.749919], [-1.3959, 11.669494, 19.759637], [2.959124, 3.996675, 12.240821], [2.949763, 3.999248, 15.249321], [2.953133, 4.008663, 18.256124], [0.002233, 7.909603, 12.260964], [-0.001944, 7.915882, 15.249321], [-0.004737, 7.913803, 18.250385], [0.000581, 7.911557, 0.003429], [1.277497, 1.736828, 10.743123], [1.277504, 1.709093, 13.747932], [1.277611, 1.702987, 16.749919], [1.285006, 1.721192, 19.751737], [1.531787, 9.99928, 13.746989], [1.529037, 9.999212, 16.749919], [1.5352, 9.986776, 19.757922], [4.274413, 0.957614, 12.254626], [4.270187, 0.948864, 15.249321], [4.272376, 0.958576, 18.240503], [-1.429407, 10.725956, 12.254451], [-1.432675, 10.725604, 15.249321], [-1.431945, 10.728828, 18.257452], [-1.428621, 10.73457, 0.010572], [0.062801, 4.946793, 10.739803], [0.072877, 4.968183, 13.74777], [0.06874, 4.96871, 16.749919], [0.068126, 4.974575, 19.763825], [2.94288, 7.171868, 13.74386], [2.94219, 7.177803, 16.749919], [2.945189, 7.175076, 19.764456]]}}, "run_times": ["r²SCAN relaxation of a strained layer in the DFT code, 2 runs (20 atoms): 30 to 31 s each on 16 vCPUs (AMD EPYC).", "r²SCAN bands and permittivity of a strained layer in the DFT code, 2 runs (20 atoms): 119 to 143 s each on 16 vCPUs (Intel Xeon).", "r²SCAN, HSE06, dielectric-dependent hybrid and spin–orbit levels of a strained layer in the DFT code, 2 runs (20 atoms): 73 to 102 s each on 16 vCPUs (AMD EPYC, Intel Xeon).", "r²SCAN relaxation of the superlattice (140 atoms): 74 s on 16 vCPUs (AMD EPYC)."]}